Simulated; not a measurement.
{"material": "amorphous Ta₈₀Si₂₀", "nominal_atomic_percent": {"Si": 20.0, "Ta": 80.0}, "how_its_cells_were_made": "The learned potential PET-MAD-S 1.6 cooled 6 melts of about 100 atoms (starting temperature 3300 to 3500 K) at 36 to 39 K/ps, with its pressure corrected to DFT's, to 45% of their starting temperature, and then to 300 K in a few ps. VASP, in r²SCAN at one k-point, without spin, then relaxed each glass's atoms and volume at 0 K. So fast a quench leaves more disorder than a real glass has, and the composition may really crystallise or unmix.", "cell": "Number 6 of 6. One cell's values scatter about the glass's.", "atoms_in_the_cell": {"Si": 20, "Ta": 80}, "structure": {"method": "A learned potential's quench, relaxed in r²SCAN by VASP.", "cubic_cell_side_angstrom": 12.052, "positions_angstrom": {"Si": [[6.3, 11.28, 6.83], [2.1, 3.28, 0.7], [3.37, 8.44, 6.82], [0.24, 10.83, 5.14], [2.78, 7.83, 11.8], [2.35, 7.34, 2.93], [3.18, 1.21, 5.2], [9.59, 5.54, 5.82], [4.94, 1.16, 2.56], [6.44, 3.1, 6.26], [10.67, 3.92, 1.04], [3.23, 2.8, 8.45], [8.1, 10.14, 2.2], [6.09, 3.83, 11.14], [10.53, 10.79, 11.45], [8.62, 0.07, 5.3], [9.78, 2.08, 2.31], [8.09, 5.33, 3.45], [6.38, 6.33, 8.27], [3.18, 9.76, 3.3]], "Ta": [[6.23, 8.6, 9.78], [3.36, 8.6, 9.45], [1.39, 1.98, 10.46], [0.27, 4.4, 11.24], [1.88, 0.02, 3.24], [10.94, 1.0, 4.35], [8.55, 10.04, 7.26], [10.62, 4.18, 3.62], [0.71, 9.22, 10.98], [0.32, 2.09, 1.95], [6.3, 5.72, 1.21], [3.06, 2.96, 3.13], [12.01, 11.9, 9.58], [11.01, 5.55, 8.28], [4.5, 5.63, 3.34], [5.7, 3.88, 8.63], [10.93, 8.42, 6.19], [2.98, 5.65, 0.95], [1.11, 3.03, 4.93], [6.37, 1.27, 0.35], [3.29, 4.06, 10.58], [1.69, 6.35, 10.11], [4.77, 8.11, 4.52], [8.85, 9.01, 10.35], [3.22, 0.89, 0.65], [10.38, 1.47, 11.69], [10.74, 2.38, 8.98], [8.05, 1.42, 7.44], [6.03, 0.94, 4.88], [6.7, 11.6, 9.39], [6.12, 3.36, 3.44], [4.59, 8.04, 1.49], [6.88, 10.2, 4.59], [7.64, 5.88, 10.56], [5.0, 10.74, 11.4], [2.69, 5.93, 5.33], [4.89, 1.25, 7.36], [10.09, 8.83, 1.21], [0.64, 11.8, 0.43], [4.69, 3.38, 1.04], [10.88, 7.01, 10.68], [9.34, 11.82, 9.43], [10.99, 9.34, 8.78], [8.05, 7.65, 5.49], [2.5, 11.48, 10.25], [0.45, 9.55, 2.63], [7.32, 7.84, 2.97], [4.85, 6.28, 10.74], [3.9, 3.6, 5.99], [1.23, 4.21, 7.88], [9.7, 4.38, 10.63], [8.83, 7.22, 8.12], [4.21, 10.8, 8.36], [10.35, 11.65, 1.92], [8.5, 2.88, 4.71], [10.36, 7.14, 3.63], [1.13, 7.38, 7.69], [1.43, 10.24, 7.55], [9.26, 6.2, 1.1], [5.92, 8.69, 7.08], [1.0, 4.94, 2.73], [8.38, 4.23, 7.77], [8.04, 3.55, 1.03], [6.1, 5.59, 5.66], [5.53, 10.68, 2.13], [0.42, 7.2, 0.97], [4.7, 1.5, 10.23], [7.95, 11.2, 11.96], [7.84, 2.25, 10.09], [1.51, 8.53, 5.06], [3.92, 10.81, 5.55], [1.47, 1.16, 7.29], [9.72, 9.98, 4.2], [10.81, 3.16, 6.39], [7.81, 0.58, 2.81], [3.75, 5.92, 8.02], [2.68, 10.08, 0.81], [10.82, 11.86, 6.98], [0.06, 5.74, 5.58], [7.09, 8.39, 0.33]]}}, "density": {"method": "The volume that VASP's r²SCAN gave after the learned potential's quench.", "known_error": "Against 31 measured amorphous metals it was 3% high on average, and its root-mean-square error in a change was 9%.", "g_per_cm3": 14.3}, "resistivity": {"method": "Calculated by the Kubo–Greenwood formula, in r²SCAN without spin, by our plane-wave PAW DFT code, at 500 eV on a shifted 3×3×3 mesh. The formula's delta function is broadened to a half-width of 0.1 eV at 1/e of its height. The conductivity is averaged over the axes. The structure is VASP's relaxed one, with no thermal motion, so the temperature enters only by the Fermi function. Spin–orbit coupling, localisation beyond the cell, and a real sample's impurities, voids and surfaces are left out.", "known_error": "It narrowly missed our bar on 93 measured amorphous metals with under 40% of Mn, Fe and Co. It was about 10% low on average, and the root-mean-square error of the logarithm was 26% (32% among films), against 53% for one constant. By a split made afterwards, the 71 that are based on transition metals give 21% against 28%, with 83% of clearly different pairs in the right order, where our bar is 85%. All ten that measure over 300 µΩ cm came out at 0.4 to 0.7 of that. Only one of the 93 held nitrogen, and none was a boride or phosphide of an early transition metal.", "at_300_k_microohm_cm": 185.0, "at_other_broadenings_microohm_cm": {"0.05 eV": 173.0, "0.2 eV": 178.0, "0.4 eV": 169.0}, "notes_on_the_results": {"cautions": ["Among the checked alloys that were calculated at 100 to 200 µΩ cm, one constant did as well as this method (22%), so a small difference from another such alloy may not be real."]}}, "density_of_states": {"method": "Our sums over the same levels, in r²SCAN without spin, by our plane-wave PAW DFT code, each broadened by exp(−x²/s²) with s = 0.15 eV, and counting both spins.", "known_error": "It wasn't checked against measurements. A measured Sommerfeld coefficient is larger than the bare one, by the electrons' coupling to vibrations and spins.", "at_the_fermi_level_per_ev_and_atom": 0.64}, "run_times": ["r²SCAN ground state and Kubo–Greenwood sums in our DFT code (100 atoms): 312 s on 16 vCPUs (AMD EPYC)."]}